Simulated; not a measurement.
{"formula": "C6H6Cl3N3O2", "space_group": "P2_1/c", "property": "electric field gradients and quadrupole couplings", "method": {"name": "r²SCAN+rVV10", "program": "dft", "known_error": "In our tests on 74 crystals, 83 quadrupole couplings of various elements lay typically 10% from the measured ones, and within 25% four times in five, though small ones can be far off."}, "notes": ["The gradients are for atoms at rest. Vzz is the tensor's principal value of largest size. A coupling is the size of eQVzz/h, for the isotope's tabulated quadrupole moment Q (Stone, IAEA, INDC(NDS)-0833, 2021). A site's number counts its element's sites in the structure's order.", "Our tests had no ²H, and no ¹⁴N in a molecule. Where water or a CH₃, NH₃ or NH₄ group turns, a measured coupling is an average, and can be far smaller.", "The remaining notes are on the crystal's structure and ground state.", "In a crystal of molecules, the gap in r²SCAN+rVV10 was typically 35 to 45% narrower than by G₀W₀ in our tests."], "caution": "Some of these results are doubtful; see the notes after them.", "structure": {"cell": {"a": 8.243, "b": 11.164, "c": 10.635, "beta": 104.19}, "sites": [["C", "4e", 0.1585, 0.0989, 0.1918], ["C", "4e", 0.1625, 0.7434, 0.051], ["C", "4e", 0.1746, 0.5377, 0.1042], ["C", "4e", 0.264, 0.723, 0.9689], ["C", "4e", 0.3206, 0.6055, 0.9622], ["C", "4e", 0.3211, 0.1208, 0.1421], ["H", "4e", 0.0401, 0.6663, 0.1799], ["H", "4e", 0.0426, 0.0335, 0.7275], ["H", "4e", 0.116, 0.6692, 0.5697], ["H", "4e", 0.1641, 0.1342, 0.6629], ["H", "4e", 0.3019, 0.7047, 0.4149], ["H", "4e", 0.4062, 0.5848, 0.9022], ["O", "4e", 0.0976, 0.1915, 0.2282], ["O", "4e", 0.1066, 0.5055, 0.6856], ["N", "4e", 0.1217, 0.0497, 0.6679], ["N", "4e", 0.1196, 0.6513, 0.1179], ["N", "4e", 0.2784, 0.5147, 0.0275], ["Cl", "4e", 0.2559, 0.1769, 0.9804], ["Cl", "4e", 0.4518, 0.2295, 0.2405], ["Cl", "4e", 0.4404, 0.5112, 0.6446]], "relaxed_in": "r²SCAN+rVV10", "starting_structure": "a measured one from the Crystallography Open Database"}, "values": {"sites": {"C1": {"Vzz_1e21_V_per_m2": 3.05, "asymmetry": 0.32}, "C2": {"Vzz_1e21_V_per_m2": -4.04, "asymmetry": 0.93}, "C3": {"Vzz_1e21_V_per_m2": 2.28, "asymmetry": 0.88}, "C4": {"Vzz_1e21_V_per_m2": 1.9, "asymmetry": 0.05}, "C5": {"Vzz_1e21_V_per_m2": 4.58, "asymmetry": 0.45}, "C6": {"Vzz_1e21_V_per_m2": -3.3, "asymmetry": 0.05}, "H1": {"Vzz_1e21_V_per_m2": 2.1, "asymmetry": 0.24, "isotope": "2H", "quadrupole_coupling_size_MHz": 0.145, "highest_NQR_line_MHz": 0.117}, "H2": {"Vzz_1e21_V_per_m2": 2.65, "asymmetry": 0.23, "isotope": "2H", "quadrupole_coupling_size_MHz": 0.183, "highest_NQR_line_MHz": 0.148}, "H3": {"Vzz_1e21_V_per_m2": 2.62, "asymmetry": 0.08, "isotope": "2H", "quadrupole_coupling_size_MHz": 0.181, "highest_NQR_line_MHz": 0.139}, "H4": {"Vzz_1e21_V_per_m2": 3.53, "asymmetry": 0.13, "isotope": "2H", "quadrupole_coupling_size_MHz": 0.244, "highest_NQR_line_MHz": 0.191}, "H5": {"Vzz_1e21_V_per_m2": 2.93, "asymmetry": 0.07, "isotope": "2H", "quadrupole_coupling_size_MHz": 0.202, "highest_NQR_line_MHz": 0.155}, "H6": {"Vzz_1e21_V_per_m2": 2.71, "asymmetry": 0.06, "isotope": "2H", "quadrupole_coupling_size_MHz": 0.187, "highest_NQR_line_MHz": 0.143}, "O1": {"Vzz_1e21_V_per_m2": -11.6, "asymmetry": 0.7, "isotope": "17O", "quadrupole_coupling_size_MHz": 7.16, "highest_NQR_line_MHz": 1.99}, "O2": {"Vzz_1e21_V_per_m2": -12.8, "asymmetry": 0.44, "isotope": "17O", "quadrupole_coupling_size_MHz": 7.92, "highest_NQR_line_MHz": 2.3}, "N1": {"Vzz_1e21_V_per_m2": -6.48, "asymmetry": 0.53, "isotope": "14N", "quadrupole_coupling_size_MHz": 3.2, "highest_NQR_line_MHz": 2.83}, "N2": {"Vzz_1e21_V_per_m2": -3.57, "asymmetry": 1.0, "isotope": "14N", "quadrupole_coupling_size_MHz": 1.77, "highest_NQR_line_MHz": 1.76}, "N3": {"Vzz_1e21_V_per_m2": -8.7, "asymmetry": 0.08, "isotope": "14N", "quadrupole_coupling_size_MHz": 4.3, "highest_NQR_line_MHz": 3.32}, "Cl1": {"Vzz_1e21_V_per_m2": 38.7, "asymmetry": 0.02, "Vzz_axis": "towards a neighbouring C", "isotope": "35Cl", "quadrupole_coupling_size_MHz": 76.4, "highest_NQR_line_MHz": 38.2}, "Cl2": {"Vzz_1e21_V_per_m2": 38.1, "asymmetry": 0.02, "Vzz_axis": "towards a neighbouring C", "isotope": "35Cl", "quadrupole_coupling_size_MHz": 75.3, "highest_NQR_line_MHz": 37.6}, "Cl3": {"Vzz_1e21_V_per_m2": 38.6, "asymmetry": 0.03, "Vzz_axis": "towards a neighbouring C", "isotope": "35Cl", "quadrupole_coupling_size_MHz": 76.3, "highest_NQR_line_MHz": 38.1}}}, "ground_state": {"method": "r²SCAN+rVV10", "program": "dft", "energy_above_hull_meV_per_atom": 223, "magnetic_order": "none"}, "notes_on_the_results": {"notes": ["By Löwdin's projections, Cl1's p orbital along the axis of Vzz holds 1.23 electrons, and the two across it 1.94 each on average; Cl2's p orbital along the axis of Vzz holds 1.24 electrons, and the two across it 1.94 each on average; Cl3's p orbital along the axis of Vzz holds 1.24 electrons, and the two across it 1.94 each on average. These counts move charge from anions to cations, so they compare only between sites with like neighbours, and to about 0.03 electron. In our tests such counts followed large changes of a gradient, but not always those of about 10%.", "Where the asymmetry is near 1, Vzz's sign and axis say little.", "The remaining notes are on the crystal's structure and ground state.", "Its volume ends 7% smaller than in the measured structure from which it began. The calculation leaves out thermal and zero-point expansion."]}, "run_times": {"this_property": ["r²SCAN+rVV10 single point with electric field gradients (80 atoms, 40 k-points): 47 s on 16 vCPUs (Intel Xeon).", "r²SCAN+rVV10 single point (80 atoms, 40 k-points): 87 s on 16 vCPUs (Intel Xeon).", "Together these used 36 vCPU-minutes."]}}